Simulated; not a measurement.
{"property": "core-level binding energies and their shifts (XPS)", "surface": "bare RuAl(110)", "species": "SiMe3(OMe) (methoxytrimethylsilane), after a reaction on the surface. It is split into C3H9OSi (bonded to the surface's Al and Ru) and CH3 (bonded to the surface's Al and Ru). Within the adsorbate 1 C–O bond opened.", "structure_from": "r²SCAN+rVV10 in our DFT code relaxed it, after a search with a learned potential. That search was for the whole adsorbate and met this product on the way, so other products may lie lower, and the barrier to it wasn't calculated. In that functional it lies at -2.47 eV from the clean slab and the free adsorbate.", "series": ["Core levels of the products of the adsorption of trimethylsilyl compounds, Me3SiX, on bare RuAl(110), changing the group X", "Core levels of the products of the adsorption of SiMe3(OMe) on bare silicides and aluminides, changing the compound"], "slab": "The slab was cut from the bulk crystal, with 4 atomic layers. The lowest 2 are held at the bulk's places. Here its cell has 32 Ru, 32 Al, Si, 4 C, 12 H and O in all, on 1.00 nm², which makes 1.00 of the added species per nm².", "definition": "A binding energy is the energy that takes one electron out of that atom's core shell, with the other electrons relaxed and the nuclei held, as in the main line of an X-ray photoelectron spectrum (XPS). It counts from the Fermi level. For a shift from a gas, the clean face's work function is added. A shift is this line less the other, so that a positive one is a higher binding energy. Its initial-state part is the change in the depth of the shell's Kohn–Sham level without a hole, and its final-state part is the rest, which is negative where the hole is better screened. Satellites, multiplets and vibrations are left out.", "method": "Plane-wave PAW DFT in VASP 6.6.1, in r²SCAN, RPBE and PBEsol, all on that one structure, with a cutoff of 450 eV, real-space projectors, Gaussian smearing of 0.15 eV, a Γ-centred 3×3 mesh, and the Coulomb kernel cut off across the vacuum. The PAW files are Ru, Al_GW, Si_GW, C, H and O. Each energy is the difference of two self-consistent total energies, with and without the hole (ΔSCF). The hole is spherical and has no spin, and the rest of the core is frozen. The runs have no spin. The electron goes to the Fermi level. Our own classical correction, for a charge and its mirror image with the calculated dipole, takes out the repulsion of the hole's periodic images. Charges are Bader's, from critic2, and count the hole's own. They're only a rough guide to a shift, since a hole makes its atom's basin swell, and the border between two atoms of one element moves easily. So a species' gain of Bader electrons overstates what the hole draws from the slab, most of all where its atom is bonded to the surface. A bond here is a distance within about 0.4 Å of the sum of two covalent radii. For H that is 0.3 Å, so a line's fragment may be named without an H that bridges to the surface.", "scale": "The calculation gives only differences, so each functional is made to match one measured line of each element, which no shift depends on: Si 2p3/2 at 107.1 eV in SiH4 gas (our estimate from the 107.3 eV that Ozaki et al., 2016 give for Si 2p, which we take for the doublet's centre); O 1s at 539.9 eV in H2O gas (as given by Ozaki et al., 2016); C 1s at 290.84 eV in CH4 gas (as given by Wang and Chong, 2025); Ru 3d5/2 at 280 eV from the Fermi level in ruthenium (as given by the X-Ray Data Booklet); Al 2p3/2 at 72.7 eV from the Fermi level in aluminium (as given by Preobrajenski et al., 2021).", "known_errors": "Our lab check was on faces of metals, clean and with atoms or small molecules. r²SCAN missed 19 measured shifts of the substrate's own top atoms by 0.07 eV on average, or 20% of their mean size (RPBE by 0.06 eV and PBEsol by 0.06 eV), and by 0.1 at most, and had the right sign in 15 of the 15 of 0.2 eV or more. It missed 34 binding energies by 0.20 eV on average, or 0.05% (RPBE by 0.26 eV and PBEsol by 0.27 eV), and by 0.7 at most. In a change of those from one species or surface to another it missed by 0.29 eV, or 23% of the changes' mean size. That met our own marks. It had no case like this one, with such a species on this sort of substrate, so these values' errors may be larger. The scale of Ru and Al is set in a metallic crystal, and carries over to other materials less well. On such scales r²SCAN's binding energies of gases were off from measurements by -0.1 to +0.1 eV for Sn, -1.2 to -0.3 eV for Ti, -1.1 to -0.3 eV for Cr, +0.3 to +0.4 eV for Fe and +0.2 to +0.9 eV for Co (at most 0.3%), and no other element was tested. A distance between such a line and another element's has that error too, and shifts between like compounds should be surer. On the molecules by which we chose the PAW files, r²SCAN's shifts differed on average from those of all-electron PySCF, whose whole core relaxes, by 0.18 eV for Si (7%; 6 molecules; 0.11 eV in the final-state part alone), 0.03 eV for O (2%; 8 molecules; 0.05 eV in the final-state part alone), 0.05 eV for C (1%; 10 molecules; 0.03 eV in the final-state part alone), 0.34 eV for Ru (5%; 3 molecules; 0.07 eV in the final-state part alone) and 0.15 eV for Al (6%; 6 molecules; 0.09 eV in the final-state part alone). In tests on Al, Cu or Ru, a line moved by 0.02 eV on average and 0.07 at most with the holes twice as far apart, at the same coverage (6 holes, in PBEsol); by 0.01 eV on average and 0.02 at most with a finer k-mesh (6 holes, in PBEsol); by 0.04 eV on average and 0.14 at most with a cutoff of 600 eV and exact projectors (6 holes, in r²SCAN). At the top of a tall species the holes' distance moved one by 0.11 eV. No thicker slab of a metal was tested. No shift of a surface species from a free molecule was checked against measurements, and such a one also has the error of the face's vacuum level. The lines are for this coverage, and include the field of the species in the other cells. In three PBEsol tests outside metals, a quarter of the coverage moved a line by 0.14 to 0.37 eV, or 14 to 27% of the species' change to the vacuum level. A line also depends on its structure: bonds 0.02 Å shorter moved one molecule's Hf 4f by 0.22 eV.", "not_calculated": "The lines of 1 further sort of atom in or beside the species.", "substrate": {"about": "Its own lines are of a hole in a supercell of 128 atoms of the bulk crystal, at the slab's calculated lattice. The scales' crystals have lattices of their own, so even a pure metal's line can differ a little from the one that sets its scale.", "binding_energy_eV": {"Ru 3d5/2": {"r²SCAN": 278.67, "RPBE": 278.71, "PBEsol": 278.68}, "Al 2p3/2": {"r²SCAN": 71.62, "RPBE": 71.71, "PBEsol": 71.67}}, "clean_face's_work_function_eV": {"r²SCAN": 4.75, "RPBE": 4.58, "PBEsol": 4.8}, "work_function_with_the_species_in_r²SCAN_eV": 3.86}, "lines": [{"line": "Si 2p3/2", "atom": "Si1", "which_is": "Si in C3H9OSi, bonded to O and 3 C", "atoms_like_it_with_itself": 1, "bond_lengths_ang": {"O": [1.7], "C": [1.86, 1.86, 1.86]}, "height_over_the_clean_face's_outermost_heavy_atom_ang": 3.0, "binding_energy_eV": {"r²SCAN": 101.06, "RPBE": 101.03, "PBEsol": 100.96}, "shifts": [{"from": "free SiMe3(OMe)'s Si bonded to O and 3 C", "eV": {"r²SCAN": -0.51, "RPBE": -0.62, "PBEsol": -0.54}, "initial-state_part_in_r²SCAN_eV": 1.32, "final-state_part_in_r²SCAN_eV": -1.83}], "in_r²SCAN": {"bader_charge_without_and_with_the_hole_e": [2.89, 2.2], "species'_gain_of_bader_electrons_with_the_hole": 0.39, "correction_for_the_hole's_images_already_included_eV": -0.11}}, {"line": "O 1s", "atom": "O2", "which_is": "O in C3H9OSi, bonded to Si, and to 2 Al and Ru of the surface", "atoms_like_it_with_itself": 1, "bond_lengths_ang": {"Si": [1.7], "surface Al": [1.96, 1.97], "surface Ru": [2.33]}, "height_over_the_clean_face's_outermost_heavy_atom_ang": 1.3, "binding_energy_eV": {"r²SCAN": 531.33, "RPBE": 531.3, "PBEsol": 531.45}, "shifts": [{"from": "free SiMe3(OMe)'s O bonded to C and Si", "eV": {"r²SCAN": -1.51, "RPBE": -1.62, "PBEsol": -1.43}, "initial-state_part_in_r²SCAN_eV": 1.93, "final-state_part_in_r²SCAN_eV": -3.44}], "in_r²SCAN": {"bader_charge_without_and_with_the_hole_e": [-1.64, -1.03], "species'_gain_of_bader_electrons_with_the_hole": 0.37, "correction_for_the_hole's_images_already_included_eV": -0.02}}, {"line": "C 1s", "atom": "C3", "which_is": "C in CH3, bonded to 3 H, and to 2 Ru and Al of the surface", "atoms_like_it_with_itself": 1, "bond_lengths_ang": {"H": [1.1, 1.12, 1.13], "surface Ru": [2.27, 2.29], "surface Al": [2.28]}, "height_over_the_clean_face's_outermost_heavy_atom_ang": 1.7, "binding_energy_eV": {"r²SCAN": 284.17, "RPBE": 284.22, "PBEsol": 284.27}, "shifts": [{"from": "free SiMe3(OMe)'s C bonded to 3 H and O", "eV": {"r²SCAN": -3.22, "RPBE": -3.22, "PBEsol": -3.0}, "initial-state_part_in_r²SCAN_eV": 0.6, "final-state_part_in_r²SCAN_eV": -3.82}], "in_r²SCAN": {"bader_charge_without_and_with_the_hole_e": [-0.61, -1.28], "species'_gain_of_bader_electrons_with_the_hole": 0.63, "correction_for_the_hole's_images_already_included_eV": -0.01}}, {"line": "C 1s", "atom": "C4", "which_is": "C in C3H9OSi, bonded to 3 H and Si", "atoms_like_it_with_itself": 3, "bond_lengths_ang": {"H": [1.09, 1.09, 1.09], "Si": [1.86]}, "height_over_the_clean_face's_outermost_heavy_atom_ang": 3.5, "doubt": "With a hole in every cell the work function is under 2 eV, so the species probably draws too many electrons. In one such test, putting the holes twice as far apart cut those by 30%, and the line by 0.11 eV.", "binding_energy_eV": {"r²SCAN": 284.28, "RPBE": 284.32, "PBEsol": 284.24}, "shifts": [{"from": "free SiMe3(OMe)'s C bonded to 3 H and Si", "eV": {"r²SCAN": -0.79, "RPBE": -0.88, "PBEsol": -0.83}, "initial-state_part_in_r²SCAN_eV": 0.98, "final-state_part_in_r²SCAN_eV": -1.77}], "in_r²SCAN": {"bader_charge_without_and_with_the_hole_e": [-0.78, -1.46], "species'_gain_of_bader_electrons_with_the_hole": 0.35, "range_of_the_like_atoms'_initial-state_shifts_from_this_one_eV": [-0.02, 0.07], "correction_for_the_hole's_images_already_included_eV": -0.14}}, {"line": "Ru 3d5/2", "atom": "Ru5", "which_is": "surface Ru bonded to H, 6 Al and 4 Ru, and to C of the species", "atoms_like_it_with_itself": 1, "bond_lengths_ang": {"H": [2.06], "Al": [2.55, 2.59, 2.6, 2.6, 2.61, 2.65], "Ru": [2.95, 2.98, 3.03, 3.04], "species C": [2.29]}, "height_over_the_clean_face's_outermost_heavy_atom_ang": 0.1, "binding_energy_eV": {"r²SCAN": 278.77, "RPBE": 278.79, "PBEsol": 278.78}, "shifts": [{"from": "the substrate's own line", "eV": {"r²SCAN": 0.1, "RPBE": 0.09, "PBEsol": 0.1}, "initial-state_part_in_r²SCAN_eV": 0.2, "final-state_part_in_r²SCAN_eV": -0.1}], "in_r²SCAN": {"bader_charge_without_and_with_the_hole_e": [-1.56, -1.43], "correction_for_the_hole's_images_already_included_eV": 0.0}}, {"line": "Al 2p3/2", "atom": "Al6", "which_is": "surface Al bonded to 6 Ru and 3 Al, and to O of the species", "atoms_like_it_with_itself": 2, "bond_lengths_ang": {"Ru": [2.55, 2.56, 2.6, 2.61, 2.64, 2.65], "Al": [2.91, 2.95, 3.01], "species O": [1.96]}, "height_over_the_clean_face's_outermost_heavy_atom_ang": 0.0, "binding_energy_eV": {"r²SCAN": 72.24, "RPBE": 72.31, "PBEsol": 72.28}, "shifts": [{"from": "the substrate's own line", "eV": {"r²SCAN": 0.62, "RPBE": 0.6, "PBEsol": 0.61}, "initial-state_part_in_r²SCAN_eV": 0.73, "final-state_part_in_r²SCAN_eV": -0.11}], "in_r²SCAN": {"bader_charge_without_and_with_the_hole_e": [1.89, 0.69], "correction_for_the_hole's_images_already_included_eV": 0.0}}, {"line": "Ru 3d5/2", "atom": "Ru7", "which_is": "surface Ru bonded to 6 Al and 4 Ru, and to O of the species", "atoms_like_it_with_itself": 1, "bond_lengths_ang": {"Al": [2.53, 2.54, 2.55, 2.56, 2.64, 2.65], "Ru": [2.92, 2.94, 2.96, 2.96], "species O": [2.33]}, "height_over_the_clean_face's_outermost_heavy_atom_ang": 0.0, "binding_energy_eV": {"r²SCAN": 278.62, "RPBE": 278.65, "PBEsol": 278.66}, "shifts": [{"from": "the substrate's own line", "eV": {"r²SCAN": -0.04, "RPBE": -0.06, "PBEsol": -0.02}, "initial-state_part_in_r²SCAN_eV": 0.08, "final-state_part_in_r²SCAN_eV": -0.12}], "in_r²SCAN": {"bader_charge_without_and_with_the_hole_e": [-1.47, -1.36], "correction_for_the_hole's_images_already_included_eV": 0.0}}, {"line": "Ru 3d5/2", "atom": "Ru8", "which_is": "surface Ru bonded to 6 Al and 4 Ru, and to C of the species", "atoms_like_it_with_itself": 1, "bond_lengths_ang": {"Al": [2.57, 2.58, 2.59, 2.6, 2.61, 2.65], "Ru": [2.95, 2.98, 3.03, 3.03], "species C": [2.27]}, "height_over_the_clean_face's_outermost_heavy_atom_ang": 0.1, "binding_energy_eV": {"r²SCAN": 278.79, "RPBE": 278.81, "PBEsol": 278.8}, "shifts": [{"from": "the substrate's own line", "eV": {"r²SCAN": 0.12, "RPBE": 0.1, "PBEsol": 0.12}, "initial-state_part_in_r²SCAN_eV": 0.23, "final-state_part_in_r²SCAN_eV": -0.11}], "in_r²SCAN": {"bader_charge_without_and_with_the_hole_e": [-1.53, -1.4], "correction_for_the_hole's_images_already_included_eV": 0.0}}], "agreement_of_the_functionals": {"shifts_whose_sign_they_agree_on": 6, "shifts_whose_sign_they_disagree_on": 0, "other_shifts_within_0.1_eV_of_zero_in_one_or_more": 2, "their_mean_span": "0.09 eV, or 10% of the shifts' mean size"}, "clean_face's_top_atoms'_binding_energies_in_r²SCAN_eV": ["Ru bonded to 6 Al and 4 Ru, 0.0 Å deep: 278.53", "Al bonded to 6 Ru and 4 Al, 0.0 Å deep: 71.71", "Al bonded to 8 Ru and 6 Al, 2.1 Å deep: 71.68", "Ru bonded to 8 Al and 6 Ru, 2.1 Å deep: 278.81"], "structure": {"about": "In Å, with z along the outward normal. The atoms with lines are numbered, and the rest of the species and the slab's nearest atoms follow.", "cell_ang": [[11.907, 0.0, 0.0], [-5.954, 8.42, 0.0], [0.0, 0.0, 21.0]], "atoms": ["Si1 0.00 0.00 0.00", "O2 0.00 0.08 -1.70", "C3 4.47 1.79 -1.31", "C4 -1.34 -1.18 0.50", "Ru5 2.99 2.43 -2.92", "Al6 -1.45 0.38 -2.98", "Ru7 0.02 -1.83 -3.04", "Ru8 5.94 2.42 -2.92", "C 1.68 -0.61 0.51", "H 1.73 -0.79 1.59", "H 2.46 0.12 0.27", "H 1.93 -1.54 0.00", "C -0.33 1.73 0.59", "H -1.31 2.07 0.26", "H -0.29 1.80 1.68", "H 0.41 2.42 0.18", "H -1.44 -1.22 1.59", "H -1.14 -2.19 0.14", "H -2.31 -0.87 0.09", "H 5.34 2.38 -0.90", "H 3.56 2.35 -0.94", "H 4.48 0.84 -0.76", "Al 1.46 0.38 -2.99", "Al 4.47 0.29 -3.03", "Al -1.48 -3.86 -3.08", "Al 1.47 -3.91 -3.04", "Al 1.48 -1.80 -5.13", "Ru -2.99 2.42 -3.02", "Ru 0.00 0.32 -5.08", "Al -1.48 -1.80 -5.13", "Al 7.44 0.32 -3.00", "Al 1.56 4.57 -3.01", "Ru -2.94 -1.74 -3.04", "Ru -2.97 0.31 -5.10", "Al 4.47 2.42 -5.07", "Ru 0.02 2.57 -3.07", "Al 1.51 2.42 -5.12", "Al 7.44 2.41 -5.11", "Ru 2.94 -1.77 -3.03", "Ru 0.01 -3.91 -5.12", "Al -1.50 2.42 -5.12", "Ru 2.98 0.31 -5.10", "Ru 5.96 0.31 -5.10", "Ru 2.98 4.52 -5.12"]}, "run_times": ["the ground state of a slab in VASP, in PBEsol and then RPBE and then r²SCAN (82 atoms): 809 s on 16 vCPUs (Intel Xeon).", "a core hole of a slab in VASP, in PBEsol and then RPBE and then r²SCAN, 8 runs (82 atoms): 776 to 1,376 s each on 16 vCPUs (AMD EPYC, Intel Xeon)."]}